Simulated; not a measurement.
{"formula": "Ag2AlGeSe4", "space_group": "I-4", "property": "orbital make-up of the electronic states", "method": {"name": "r²SCAN+rVV10, with Löwdin's projections of the states", "program": "our DFT code", "known_error": "In our tests on 61 crystals, our DFT code and VASP agreed within 0.05 eV on a centre and 1 point on a share nine times in ten, but another choice of orbitals often changes a share by 10 to 60% of itself, and typically moves a centre by 0.1 eV, or by 0.3 for an early metal's d and 0.7 for a metal's p."}, "notes": ["Our DFT code projects the states on free atoms' orbitals, made orthogonal by Löwdin's method, and our own script averages over energy, so counts and shares are approximate.", "A shell's centre is the mean energy of the middle 80% of its filled states, over all its element's atoms, and its marks are the means around their 10% and 90% points. Its count includes its share of the bonds, so a formally empty shell has one too.", "Energies are from the Fermi level, and states are counted down to −12 eV, or −17 for Al 3p, Ge 4s, Ge 4p and Se 4p. A shell may have gaps between its marks, so its centre is a mean and needn't be a level. Weight in a distant band can pull a mark far out, and the centre too.", "Densities of states are of both spins, and are converged to about 5%, except beside narrow peaks and in dips. Those at the Fermi level are averaged over about 0.1 eV, so beside a steep edge they take in its tail.", "The rest of the states lies in shells that aren't named, such as most elements' outer s, or in no orbital, as between the atoms. Most metals' empty p shells aren't projected on, so their neighbours' counts and shares take in part of that weight.", "These states are calculated without spin–orbit coupling, which would split Se 4p."], "caution": "The crystal's structure or ground state is in some doubt; see the notes after the results.", "structure": {"cell": {"a": 6.023, "c": 11.226}, "sites": [["Ag", "2a", 0, 0, 0], ["Ag", "2c", 0, 0.5, 0.25], ["Al", "2b", 0, 0, 0.5], ["Ge", "2d", 0, 0.5, 0.75], ["Se", "8g", 0.2267, 0.2382, 0.6203]], "relaxed_in": "r²SCAN+rVV10", "starting_structure": "a calculated one from the Alexandria database"}, "values": {"filled_shells": {"Ag 4d": {"electrons_per_atom": 9.8, "centre_eV": -4.18, "lower_mark_eV": -5.2, "upper_mark_eV": -2.4}, "Al 3p": {"electrons_per_atom": 1.7, "centre_eV": null, "lower_mark_eV": null, "upper_mark_eV": -2.4}, "Ge 4s": {"electrons_per_atom": 1.7, "centre_eV": -8.37, "lower_mark_eV": -13.4, "upper_mark_eV": -0.8}, "Ge 4p": {"electrons_per_atom": 2.0, "centre_eV": null, "lower_mark_eV": null, "upper_mark_eV": -2.7}, "Se 4p": {"electrons_per_atom": 4.6, "centre_eV": -3.86, "lower_mark_eV": -6.3, "upper_mark_eV": -1.5}}, "states_at_the_fermi_level_per_eV_per_atom": 0.36, "mean_states_per_eV_per_atom_in_ranges_from_the_fermi_level": {"−1.5 to 0 eV": 0.22, "−0.3 to 0 eV": 0.36, "0 to 0.3 eV": 0.34, "0 to 1.5 eV": 0.085}, "shares_at_the_fermi_level_percent": {"Se 4p": 60, "Ge 4s": 22, "Ag 4d": 5, "Al 3p": 4, "Ge 4p": 1, "the rest": 8}, "states_at_the_fermi_level_per_eV_per_atom_of_its_element": {"Ag 4d": 0.068, "Al 3p": 0.1, "Ge 4s": 0.64, "Ge 4p": 0.017, "Se 4p": 0.43}}, "ground_state": {"method": "r²SCAN+rVV10", "program": "our DFT code", "energy_above_hull_meV_per_atom": 100, "magnetic_order": "ferromagnetic", "kind_of_order_is_decided_in_this_method": false}, "notes_on_the_results": {"notes": ["Part of Al 3p lies far down, among the s bands, which pull its lower mark down to −14.2 eV, and can pull its centre too, which comes out at −7.13 eV, so neither is given as a value.", "Part of Ge 4p lies far down, among the s bands, which pull its lower mark down to −13.8 eV, and can pull its centre too, which comes out at −5.49 eV, so neither is given as a value.", "Within 1.5 eV of the Fermi level the density of states, per eV and atom and averaged over about 0.1 eV, is highest (0.76) at −1.45 eV. Unaveraged, it is under 0.002, as in a gap or a very light band, from about +0.48 to +1.38 eV.", "The remaining notes are on the crystal's structure and ground state.", "The magnetic order is undecided, since no order with opposed spins was tried. DFT often gives a metal weak moments that the real one lacks, so this one's may not be real."]}, "run_times": {"this_property": ["Our DFT code, r²SCAN+rVV10 single point with density of states (8 atoms, 7×7×7 k-mesh, 13×13×13 k-mesh for the density of states, spin-polarised): 3.0 min on 16 vCPUs (Intel Xeon)."]}}